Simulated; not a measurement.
{"formula": "Cu3Mn3S8", "space_group": "R-3m", "property": "orbital make-up of the electronic states", "method": {"name": "r²SCAN, with Löwdin's projections of the states", "program": "our DFT code", "known_error": "In our tests on 61 crystals, our DFT code and VASP agreed within 0.05 eV on a centre and 1 point on a share nine times in ten, but another choice of orbitals often changes a share by 10 to 60% of itself, and typically moves a centre by 0.1 eV, or by 0.3 for an early metal's d and 0.7 for a metal's p."}, "notes": ["Our DFT code projects the states on free atoms' orbitals, made orthogonal by Löwdin's method, and our own script averages over energy, so counts and shares are approximate.", "A shell's centre is the mean energy of the middle 80% of its filled states, over all its element's atoms, and its marks are the means around their 10% and 90% points. Its count includes its share of the bonds, so a formally empty shell has one too.", "Energies are from the Fermi level, and states are counted down to −12 eV, or −17 for S 3p. A shell may have gaps between its marks, so its centre is a mean and needn't be a level. Weight in a distant band can pull a mark far out, and the centre too.", "Densities of states are of both spins, and are converged to about 5%, except beside narrow peaks and in dips. Those at the Fermi level are averaged over about 0.1 eV, so beside a steep edge they take in its tail.", "The rest of the states lies in shells that aren't named, such as most elements' outer s, or in no orbital, as between the atoms. Most metals' empty p shells aren't projected on, so their neighbours' counts and shares take in part of that weight.", "The remaining notes are on the crystal's structure and ground state.", "Without a U, r²SCAN can turn an insulating sulfide or selenide with moments into a metal, as r²SCAN did GaV₄S₈ in our tests, though most such metals had no gap in HSE06 either.", "r²SCAN can give a metal moments that are too large, or that the real one lacks, and can choose the wrong order."], "structure": {"cell": {"a": 6.929, "c": 17.046}, "sites": [["Cu", "3a", 0, 0, 0], ["Cu", "6c", 0, 0, 0.3789], ["Mn", "9d", 0.5, 0, 0.5], ["S", "6c", 0, 0, 0.2442], ["S", "18h", 0.156, 0.844, 0.0879]], "relaxed_in": "r²SCAN", "starting_structure": "a calculated one from the Alexandria database"}, "values": {"filled_shells": {"Cu 3d": {"electrons_per_atom": 9.5, "centre_eV": -2.85, "lower_mark_eV": -4.6, "upper_mark_eV": -1.4}, "Mn 3d": {"electrons_per_atom": 5.3, "centre_eV": -3.81, "lower_mark_eV": -5.5, "upper_mark_eV": -1.9}, "S 3p": {"electrons_per_atom": 4.7, "centre_eV": -3.86, "lower_mark_eV": -6.1, "upper_mark_eV": -1.1}}, "states_at_the_fermi_level_per_eV_per_atom": 0.33, "mean_states_per_eV_per_atom_in_ranges_from_the_fermi_level": {"−1.5 to 0 eV": 0.45, "−0.3 to 0 eV": 0.44, "0 to 0.3 eV": 0.36, "0 to 1.5 eV": 0.6}, "shares_at_the_fermi_level_percent": {"S 3p": 54, "Mn 3d": 20, "Cu 3d": 19, "the rest": 7}, "states_at_the_fermi_level_per_eV_per_atom_of_its_element": {"Cu 3d": 0.29, "Mn 3d": 0.32, "S 3p": 0.31}}, "ground_state": {"method": "r²SCAN", "program": "our DFT code", "energy_above_hull_meV_per_atom": 23, "magnetic_order": "ferrimagnetic"}, "notes_on_the_results": {"notes": ["Within 1.5 eV of the Fermi level the density of states, per eV and atom and averaged over about 0.1 eV, is highest (0.98) at the upper end of that range. Within 1.5 eV of the Fermi level it is lowest (0.33) at +0.05 eV."]}, "run_times": {"this_property": ["Our DFT code, r²SCAN single point with density of states (14 atoms, 7×7×7 k-mesh, 12×12×12 k-mesh for the density of states, spin-polarised): 86 s on 16 vCPUs (AMD EPYC)."]}}